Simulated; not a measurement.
{"material": "amorphous SiO₂/largely crystalline HfO₂ with an oxide layer of 50% Ca and 50% Sm", "family": "dipole layers between amorphous silica and largely crystalline hafnia", "design": {"dopant": "Sm", "codopant": "Ca", "share": 50}, "added_cations_1e14_per_cm2": {"Ca": 3.63, "Sm": 3.63}, "method": "Learned potentials made this structure. NEP89 quenched the two films, and PET-MAD relaxed them, and then, with every mass set to 25 u, melted the middle of the stack at 5000 K, held it at 3200 K for 4.5 ps, cooled it to 1400 K in 9 ps and then to 100 K, and relaxed it. r²SCAN in our DFT code at 500 eV (PAW, Γ point, dipole correction) then relaxed it for up to 12 steps, towards 0.12 eV/Å. Atoms tagged 0 stayed where the potentials put them, and those tagged 2 moved as one body. The undoped stacks' and crystalline oxides' values were calculated beforehand in our DFT code, with the same PAW files. A threshold shift is the vacuum step of a blank, which is the same stack with a layer of HfO₂, less this stack's. The learned potential is poor for open 4f shells, so it melted Y in place of Sm, and only the DFT relaxation tells the two apart. There Sm is trivalent, with its 4f electrons held in the core, so their levels are left out of the gap.", "check_against_measurements": "This method missed its check: for six elements, differences between mean shifts were 0.32 V off, where 0.25 was allowed and predicting no change gives 0.44. That supports a large change's direction, and not its size. The other quantities are unchecked. No measured shift was compared for Ca. No measured shift was compared for Sm.", "limits": "There is no silicon channel, gate metal or fixed charge, and the layer was put at the interface by hand. The potentials have no explicit long-range electrostatics. PET-MAD's energies favour large dipoles more than r²SCAN's do, so it probably exaggerates differences between layers. The slab's free faces can set its gap. The melt's height is fixed by an assumed volume for each oxide, which the added thickness mostly repeats.", "note": "This is one small glass. Its step scatters from glass to glass by 0.6 to 1.2 V, depending on the layer, so only the mean of many is a prediction. A state's shares are as our DFT code divides it among the atoms, and another division would give other shares.", "caution": "Some of these results are doubtful; see the notes after them.", "zero_of_the_shifts": "The blank only adds HfO₂ to HfO₂, which should shift nothing, yet its vacuum step lies 0.26 ± 0.05 V from that of the stack with no layer, for an unknown cause. So the zero of these shifts is unsure by about that much, and those from the blank were mostly more negative than the measured ones.", "threshold_shift_of_all_cells_V": {"mean": -0.645, "standard_error": 0.078, "cells": 128, "mean_from_the_stack_with_no_layer": -0.38}, "r2SCAN": {"vacuum_step_hafnia_less_silica_eV": -0.941, "slab_gap_eV": 4.576, "highest_filled_state_shares": {"Si": 0.01, "O": 0.94, "Hf": 0.01, "Ca": 0.01, "Sm": 0.03}, "lowest_empty_state_shares": {"Si": 0.0, "O": 0.4, "Hf": 0.6, "Ca": 0.0, "Sm": 0.0}, "threshold_shift_V": -0.585, "largest_force_left_eV_per_angstrom": 0.428, "dopants": {"Ca": {"effective_coordination_number": 4.7, "oxygen_bond_angstrom": 2.3, "share_of_its_oxygens_on_Si": 0.56, "share_of_its_oxygens_on_Hf": 0.56}, "Sm": {"effective_coordination_number": 5.48, "oxygen_bond_angstrom": 2.359, "share_of_its_oxygens_on_Si": 0.5, "share_of_its_oxygens_on_Hf": 0.6}}, "Si_O_Si_bridges": 41, "oxygens_on_one_Si": 14, "O_O_bonds": 0}, "structure_from_the_learned_potentials": {"cell_angstrom": [10.5, 10.5, 29.0], "elements": "Si Si O O Si O Si O Si Si O O O O O O Si O O Si O O Si O O O O O Si O O O O Si O O Si Si O O Si O Si Si O O Si Si O O O O O O Si O O O O O O O Si O O Si O Si Si O O Si O O O Hf Hf O Hf Hf O Hf Hf O O O O O O Hf O O O O O O O O O Hf Hf O O O Hf Hf O O O Hf O O O O Hf O Hf O O Hf Hf O Hf Hf Hf Hf O O O O O Hf O Hf O O O O O Hf O O O Hf O O Ca O O Ca Sm O Sm O Sm O O O Ca Sm Ca O", "tags": "101011110001111000100001101100000001100111100011101010011100011000010001112212221112122122111221222121121112122221211122121121211122221121211122111111111111111111", "positions_angstrom": [[0.955, 4.788, 12.76], [3.743, 7.962, 6.196], [5.217, 8.319, 14.868], [6.683, 7.696, 8.091], [6.077, 7.962, 16.196], [1.2, 7.751, 9.577], [7.963, 9.648, 10.988], [2.727, 5.637, 9.237], [7.82, 4.75, 7.249], [2.595, 2.684, 7.526], [5.491, 1.182, 6.363], [3.875, 10.187, 13.253], [4.748, 7.856, 12.422], [9.999, 1.0, 14.026], [6.863, 9.749, 9.785], [7.615, 5.301, 8.768], [2.109, 6.927, 8.506], [10.08, 1.79, 8.362], [6.17, 6.766, 10.502], [6.416, 6.373, 8.976], [4.412, 10.348, 8.325], [3.906, 3.559, 7.845], [4.159, 0.345, 6.788], [5.837, 0.786, 18.104], [0.766, 10.225, 9.275], [9.396, 4.462, 7.086], [3.712, 2.217, 12.407], [4.901, 0.458, 10.91], [6.806, 7.455, 6.48], [1.114, 6.364, 7.374], [6.284, 1.548, 8.859], [2.072, 2.208, 8.962], [2.573, 7.153, 5.344], [4.028, 4.717, 8.966], [5.128, 5.672, 8.313], [0.39, 1.617, 11.02], [10.48, 8.803, 9.334], [6.64, 1.864, 7.294], [7.368, 5.939, 6.224], [2.089, 4.254, 11.712], [6.622, 2.131, 14.504], [9.914, 4.573, 12.221], [4.09, 8.607, 13.733], [9.496, 8.738, 6.552], [3.752, 9.564, 5.896], [1.523, 3.654, 6.852], [4.666, 0.878, 12.456], [0.721, 1.386, 9.474], [4.377, 4.062, 10.437], [0.493, 5.216, 5.156], [6.947, 6.297, 12.975], [6.892, 3.44, 7.017], [7.551, 1.438, 15.681], [9.544, 8.254, 8.113], [1.056, 6.641, 5.782], [9.436, 8.854, 10.611], [8.439, 0.493, 11.66], [0.987, 6.386, 13.076], [3.296, 7.754, 7.761], [2.926, 1.389, 6.635], [8.011, 1.134, 6.896], [5.422, 2.878, 15.281], [3.655, 3.852, 11.898], [10.473, 7.84, 5.599], [5.292, 7.533, 5.864], [9.605, 1.288, 6.868], [10.063, 10.273, 6.486], [5.578, 0.228, 9.462], [0.107, 3.94, 6.148], [7.954, 8.522, 6.009], [10.096, 2.412, 5.76], [6.228, 7.352, 12.008], [1.883, 2.634, 16.49], [2.6, 7.79, 18.566], [1.878, 4.023, 22.027], [8.597, 0.522, 23.408], [7.302, 2.184, 17.631], [4.596, 7.528, 21.833], [3.35, 0.524, 23.418], [6.011, 2.274, 22.308], [8.376, 0.351, 17.857], [1.328, 9.245, 18.22], [1.75, 2.064, 18.329], [9.848, 4.027, 21.822], [0.513, 2.202, 20.172], [9.847, 0.525, 21.826], [4.646, 2.278, 23.784], [5.623, 9.452, 20.064], [4.596, 0.528, 21.83], [0.764, 5.774, 22.308], [0.456, 9.378, 20.102], [8.566, 5.504, 19.639], [9.725, 6.062, 15.045], [9.845, 7.526, 21.823], [1.877, 7.526, 22.028], [1.098, 3.86, 14.096], [9.895, 2.277, 23.782], [7.455, 9.275, 23.832], [7.454, 5.77, 23.837], [6.958, 9.435, 18.39], [6.011, 9.274, 22.31], [0.64, 4.035, 18.254], [5.926, 5.653, 19.997], [2.204, 2.275, 23.844], [9.283, 7.492, 19.785], [9.565, 0.549, 19.67], [9.981, 8.557, 13.931], [2.205, 9.275, 23.843], [3.377, 2.488, 19.417], [3.349, 7.525, 23.42], [7.126, 0.524, 22.017], [4.596, 4.032, 21.832], [1.876, 0.525, 22.03], [8.389, 9.384, 19.943], [0.764, 2.274, 22.312], [5.762, 2.253, 20.281], [7.168, 5.476, 18.132], [3.351, 5.287, 19.067], [9.896, 9.271, 23.783], [8.6, 7.521, 23.409], [9.789, 3.936, 19.735], [7.453, 2.272, 23.831], [4.548, 0.709, 19.654], [1.62, 6.036, 18.462], [0.763, 9.274, 22.311], [0.924, 7.414, 15.011], [7.127, 4.025, 22.018], [2.832, 0.158, 18.614], [5.314, 8.414, 17.553], [2.66, 8.132, 14.246], [7.123, 7.522, 22.024], [3.349, 4.024, 23.419], [9.895, 5.772, 23.779], [8.599, 4.022, 23.407], [0.535, 5.767, 20.22], [0.321, 0.631, 18.059], [4.646, 5.775, 23.794], [7.568, 3.204, 13.725], [2.203, 5.775, 23.839], [4.73, 3.998, 19.707], [0.018, 7.494, 18.286], [8.501, 2.368, 19.382], [4.648, 9.277, 23.789], [6.009, 5.772, 22.316], [1.496, 5.961, 16.414], [6.01, 1.122, 13.337], [0.268, 10.13, 12.458], [7.589, 7.464, 18.576], [0.693, 9.048, 16.273], [6.051, 4.951, 14.465], [0.064, 4.259, 16.024], [7.419, 8.906, 16.24], [9.148, 6.629, 13.082], [4.254, 4.569, 13.188], [9.266, 10.158, 15.586], [5.97, 3.786, 18.09], [8.419, 4.043, 17.257], [7.345, 8.568, 12.054], [3.188, 3.01, 14.761], [9.284, 2.383, 12.534], [4.535, 7.431, 19.512], [6.385, 6.34, 16.342]]}, "structure_after_r2SCAN": {"cell_angstrom": [10.5, 10.5, 29.0], "elements": "Si Si O O Si O Si O Si Si O O O O O O Si O O Si O O Si O O O O O Si O O O O Si O O Si Si O O Si O Si Si O O Si Si O O O O O O Si O O O O O O O Si O O Si O Si Si O O Si O O O Hf Hf O Hf Hf O Hf Hf O O O O O O Hf O O O O O O O O O Hf Hf O O O Hf Hf O O O Hf O O O O Hf O Hf O O Hf Hf O Hf Hf Hf Hf O O O O O Hf O Hf O O O O O Hf O O O Hf O O Ca O O Ca Sm O Sm O Sm O O O Ca Sm Ca O", "tags": "101011110001111000100001101100000001100111100011101010011100011000010001112212221112122122111221222121121112122221211122121121211122221121211122111111111111111111", "positions_angstrom": [[0.793, 4.748, 12.381], [3.743, 7.962, 6.196], [4.649, 8.158, 14.702], [6.683, 7.696, 8.091], [5.731, 7.96, 15.916], [1.196, 7.737, 9.582], [7.95, 9.691, 10.855], [2.73, 5.637, 9.226], [7.82, 4.75, 7.249], [2.595, 2.684, 7.526], [5.491, 1.182, 6.363], [3.879, 10.406, 13.244], [4.582, 8.133, 12.144], [9.897, 0.984, 13.88], [6.836, 9.695, 9.651], [7.615, 5.301, 8.768], [2.109, 6.927, 8.506], [10.08, 1.79, 8.362], [6.159, 6.785, 10.488], [6.416, 6.373, 8.976], [4.412, 10.348, 8.325], [3.906, 3.559, 7.845], [4.159, 0.345, 6.788], [5.525, 0.749, 17.724], [0.795, 10.196, 9.16], [9.396, 4.462, 7.086], [3.714, 2.306, 12.285], [4.906, 0.46, 10.867], [6.806, 7.455, 6.48], [1.114, 6.364, 7.374], [6.284, 1.548, 8.859], [2.072, 2.208, 8.962], [2.573, 7.153, 5.344], [4.028, 4.717, 8.966], [5.128, 5.672, 8.313], [0.488, 1.486, 11.009], [10.49, 8.799, 9.325], [6.64, 1.864, 7.294], [7.368, 5.939, 6.224], [1.982, 4.186, 11.413], [6.544, 2.31, 14.364], [9.796, 4.659, 11.729], [3.797, 8.769, 13.451], [9.496, 8.738, 6.552], [3.752, 9.564, 5.896], [1.523, 3.654, 6.852], [4.702, 1.004, 12.368], [0.744, 1.34, 9.444], [4.422, 4.097, 10.417], [0.493, 5.216, 5.156], [6.667, 6.525, 12.994], [6.892, 3.44, 7.017], [7.419, 1.649, 15.58], [9.544, 8.254, 8.113], [1.056, 6.641, 5.782], [9.421, 8.861, 10.58], [8.315, 0.623, 11.362], [0.934, 6.302, 12.815], [3.296, 7.754, 7.761], [2.926, 1.389, 6.635], [8.011, 1.134, 6.896], [5.211, 2.942, 14.987], [3.539, 3.907, 11.777], [10.473, 7.84, 5.599], [5.292, 7.533, 5.864], [9.605, 1.288, 6.868], [10.063, 10.273, 6.486], [5.582, 0.216, 9.428], [0.107, 3.94, 6.148], [7.954, 8.522, 6.009], [10.096, 2.412, 5.76], [6.065, 7.536, 11.92], [1.59, 2.57, 16.136], [2.366, 7.763, 18.1], [1.626, 4.047, 21.631], [8.345, 0.546, 23.012], [6.968, 2.197, 17.542], [4.344, 7.552, 21.437], [3.099, 0.548, 23.022], [5.76, 2.298, 21.912], [8.067, 0.344, 17.622], [1.118, 9.228, 17.831], [1.463, 2.044, 17.982], [9.596, 4.05, 21.426], [0.25, 2.219, 19.762], [9.595, 0.549, 21.43], [4.395, 2.301, 23.388], [5.356, 9.463, 19.722], [4.344, 0.552, 21.434], [0.512, 5.798, 21.912], [0.21, 9.346, 19.714], [8.288, 5.594, 19.454], [9.534, 6.109, 14.669], [9.593, 7.549, 21.427], [1.625, 7.55, 21.632], [0.757, 3.701, 13.642], [9.643, 2.301, 23.386], [7.203, 9.299, 23.436], [7.202, 5.794, 23.441], [6.688, 9.412, 18.1], [5.759, 9.298, 21.914], [0.427, 4.031, 17.882], [5.653, 5.699, 19.626], [1.952, 2.298, 23.448], [9.108, 7.523, 19.409], [9.315, 0.524, 19.32], [9.839, 8.55, 13.634], [1.953, 9.299, 23.447], [3.129, 2.496, 19.01], [3.097, 7.548, 23.024], [6.874, 0.548, 21.621], [4.345, 4.056, 21.437], [1.624, 0.548, 21.634], [8.133, 9.368, 19.651], [0.512, 2.298, 21.916], [5.546, 2.269, 19.834], [6.917, 5.557, 17.905], [3.087, 5.308, 18.709], [9.644, 9.294, 23.387], [8.348, 7.544, 23.013], [9.481, 3.986, 19.291], [7.201, 2.296, 23.435], [4.27, 0.715, 19.281], [1.368, 6.018, 18.027], [0.511, 9.297, 21.915], [0.731, 7.376, 14.638], [6.875, 4.048, 21.622], [2.558, 0.158, 18.289], [5.042, 8.381, 17.316], [2.217, 8.514, 13.567], [6.871, 7.546, 21.628], [3.097, 4.048, 23.023], [9.643, 5.795, 23.384], [8.348, 4.045, 23.011], [0.29, 5.798, 19.8], [0.027, 0.59, 17.633], [4.394, 5.799, 23.398], [7.519, 3.424, 13.68], [1.951, 5.799, 23.443], [4.445, 4.02, 19.317], [-0.204, 7.491, 17.848], [8.233, 2.328, 19.179], [4.396, 9.301, 23.393], [5.757, 5.796, 21.92], [1.314, 5.875, 15.982], [6.097, 1.275, 13.146], [0.618, 10.115, 12.584], [7.484, 7.51, 18.128], [0.614, 9.026, 15.896], [5.764, 5.047, 14.294], [-0.293, 4.177, 15.631], [7.004, 8.981, 15.857], [8.949, 6.702, 12.625], [3.92, 4.72, 13.09], [9.076, 10.164, 15.416], [5.698, 3.856, 17.716], [8.269, 4.111, 17.269], [7.27, 8.668, 11.945], [2.97, 3.031, 14.541], [9.221, 2.414, 12.328], [4.19, 7.439, 19.191], [6.115, 6.364, 16.098]]}, "notes_on_the_results": {"known_limit": "Where our DFT code holds a lanthanide's 4f shell in the core, it uses pslibrary's PAW files with an added f projector. That projector was set by agreement with VASP, so a repeat in VASP isn't wholly independent. "}, "run_times": ["melt and quench of 2 cells with the learned potential PET-MAD, 64 runs (162 atoms): 2,143 to 5,808 s each on 4 vCPUs (AMD EPYC, Intel Xeon).", "r²SCAN relaxation in our DFT code, 128 runs (162 atoms): 126 to 911 s each on 16 vCPUs (AMD EPYC, Intel Xeon).", "HSE06 single point in our DFT code, 4 runs (162 atoms): 661 to 1,191 s each on 16 vCPUs (AMD EPYC, Intel Xeon)."]}